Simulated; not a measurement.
{"formula": "BaCaMg2Sn2", "space_group": "P-3m1", "property": "optical response and colour of a metal", "method": {"name": "r²SCAN", "program": "dft", "known_error": "In our tests on 21 metals, its reflectance near 633 nm missed the measured one by 4 percentage points in the median, but by 19 to 28 in copper, TiN and AuAl₂, and in an earlier test by 38 in VN."}, "notes": ["The spectrum is that of independent particles, without local fields or spin–orbit coupling. The free electrons' damping isn't calculated, but taken as 0.1 eV. The transitions between bands are smeared by 0.1 eV, and their lifetimes, which would smooth peaks and dips, are left out.", "A reflectance is a flat surface's at normal incidence, and the colour is that of its mirror reflection in daylight. They and ε are means over polarisations. The film is free-standing and has that mean ε, and the sunlight is AM1.5G. The sphere is far smaller than the wavelength, and a value for a range is a mean over photon energy.", "The lowest plasmon is taken as the first energy at which ε₁ rises through zero with an ε₂ under 2, or under 5 if that zero is sharp. The strongest peak of energy loss can lie far higher. Over 8 eV ε₁ often grazes zero, so the plasmon can be many eV wide, and another zero could have counted. Its energy hasn't been tested against measurement."], "values": {"unscreened_plasma_energy_of_free_electrons_eV": 1.86, "polarisation_of_plasmon_and_onset": "none, as they are those of the mean ε", "lowest_plasmon_eV": 11.05, "interband_onset_eV": null, "reflectance_percent": {"450 nm": 49, "550 nm": 50, "633 nm": 50, "650 nm": 50}, "permittivity_at_633_nm": {"ε1": 10, "ε2": 22}, "interband_ε2": {"0.5 eV": 1.6, "0.75 eV": 3.7, "1 eV": 5.3, "1.25 eV": 10, "1.5 eV": 16, "2 eV": 21, "3 eV": 16, "5 eV": 5.0}, "colour_CIELAB": {"L*": 76, "a*": 0, "b*": 1, "C*": 1}, "sunlight_absorbed_by_an_opaque_piece_percent": 54, "daylight_through_a_10_nm_film_percent": 22, "width_of_hyperbolic_range_eV": 0.0, "absorption_of_a_small_sphere_in_water_um2_per_um3": {"400 to 700 nm": 12, "700 to 1350 nm": 2.6}, "mean_interband_ε2_from_800_to_2500_nm": 7.4}, "structure": {"cell": {"a": 4.988, "c": 8.431}, "sites": [["Ba", "1a", 0, 0, 0], ["Ca", "1b", 0, 0, 0.5], ["Mg", "2d", "1/3", "2/3", 0.3276], ["Sn", "2d", "1/3", "2/3", 0.7213]], "relaxed_in": "r²SCAN", "starting_structure": "a calculated one from the Alexandria database"}, "ground_state": {"method": "r²SCAN", "program": "dft", "energy_above_hull_meV_per_atom": 36, "magnetic_order": "none"}, "notes_on_the_results": {"notes": ["The free electrons' plasma energy is 1.86 eV (1.9 across c and 1.8 along c). The mean ε₁ first rises through zero at 0.41 eV, but with an ε₂ of 5.9 that is too damped to count as a plasmon. The lowest zero that is sharp, or has little loss, is the plasmon at 11.05 eV.", "Up to 8 eV, the mean ε₂ of the transitions between bands has a local peak of 22 at 2.0 eV. It is already over 1 at 0.3 eV, the lowest energy that is looked at, so no onset is given. A clear window, in which it stays under 1 just above the plasmon, is looked for only where the plasmon lies under 5 eV.", "At 633 nm, depending on the polarisation, it reflects 51% across c and 49% along c, a contrast of 2 points.", "The absorption of a small sphere of it in water has no strong, clear peak between 0.5 and 5 eV, but rises to 109 μm² per μm³ by 5 eV. The sphere's plasmon needs ε₁ near −3.5 and a small ε₂.", "From 3.03 eV to 3.12 eV, ε₁ is negative for one polarisation and positive for another. But to count as hyperbolic it has to be larger in size than ε₂ in both, and no such range is 0.05 eV wide. Within that stretch it comes nearest at 3.10 eV, where ε is −0.68 + 16i across c and 1.0 + 18i along c."]}, "run_times": {"this_property": ["r²SCAN single point with independent-particle optics (6 atoms, 375 k-points, 95 bands, k·p interpolation between the k-points): 54 s on 4 vCPUs (AMD EPYC)."]}}